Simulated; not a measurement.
{"formula": "SrSnSi", "space_group": "C2/m", "property": "Bader charges", "method": {"name": "r²SCAN, with Bader's analysis of the density", "program": "our DFT code", "known_error": "In our tests on over 100 crystals, our DFT code's and VASP's mean charges of an element differed by 0.01 e in the median, and by about 0.3 e at most, in perchlorates, where our DFT code's match a calculation with all the electrons."}, "notes": ["A Bader charge is not an oxidation state: in a salt it's usually smaller, and in an alloy it also counts how the atoms share the space.", "Our own script averages the atoms' charges, and gives any maximum of the density on a bond between two like atoms of a non-metal or metalloid to those atoms.", "Electrons between the atoms, as in an electride, count as an atom's unless the density has a maximum there.", "The values leave out spin–orbit coupling."], "values": {"mean_charges_e": {"Sr": 1.36, "Sn": -0.6, "Si": -0.76}, "mean_basin_volumes_Å3": {"Sr": 21.0, "Sn": 35.7, "Si": 28.5}}, "structure": {"cell": {"a": 13.004, "b": 4.286, "c": 7.397, "beta": 124.26}, "sites": [["Sr", "4i", 0.2374, 0, 0.2525], ["Sn", "4i", 0.4592, 0, 0.1499], ["Si", "4i", 0.0567, 0, 0.4159]], "relaxed_in": "r²SCAN", "starting_structure": "a calculated one from the Alexandria database"}, "ground_state": {"method": "r²SCAN", "program": "our DFT code", "energy_above_hull_meV_per_atom": 68, "magnetic_order": "none"}, "run_times": {"this_property": ["Our DFT code, r²SCAN single point with Bader charges (6 atoms, 540 k-points): 26 s on 4 vCPUs (Intel Xeon)."]}}